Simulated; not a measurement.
{"formula": "GaMoF6", "space_group": "R-3", "property": "electric field gradients and quadrupole couplings", "method": {"name": "r²SCAN+U (U = 2.7 eV on Mo)", "program": "dft", "known_error": "In our tests on 74 crystals, none a known magnet or with a U, 83 quadrupole couplings lay typically 10% from the measured ones, but small ones can be far off, and in four salts with nearly degenerate d orbitals Fe's Mössbauer splittings were mostly 1.6 to 3 times too large."}, "notes": ["The gradients are for atoms at rest. Vzz is the tensor's principal value of largest size. A coupling is the size of eQVzz/h, for the isotope's tabulated quadrupole moment Q (Stone, IAEA, INDC(NDS)-0833, 2021).", "The gradients are those of the magnetic state, whose order, uneven filling of the orbitals or slight distortion can give a site a gradient or an asymmetry that the structure's symmetry forbids. Where it makes a site's atoms differ, the largest is given. An NQR line leaves out the hyperfine field of that order, which would split it.", "The remaining notes are on the crystal's structure and ground state.", "The gap in r²SCAN+U may be too narrow, but a U on Mo or W can also open a gap in a crystal that is really a metal.", "r²SCAN+U can choose the wrong magnetic order, or give one to a crystal that really has none."], "caution": "The crystal's structure or ground state is in some doubt; see the notes after the results.", "values": {"sites": {"Ga": {"Vzz_1e21_V_per_m2": -0.56, "asymmetry": 0.0, "Vzz_axis": "along c", "isotope": "69Ga", "quadrupole_coupling_size_MHz": 2.3, "highest_NQR_line_MHz": 1.15}, "Mo": {"Vzz_1e21_V_per_m2": -0.71, "asymmetry": 0.0, "isotope": "95Mo", "quadrupole_coupling_size_MHz": 0.38, "highest_NQR_line_MHz": 0.114}, "F": {"Vzz_1e21_V_per_m2": 12.8, "asymmetry": 0.29}}}, "structure": {"cell": {"a": 5.059, "c": 13.78}, "sites": [["Ga", "3a", 0, 0, 0], ["Mo", "3b", 0, 0, 0.5], ["F", "18f", 0.0181, 0.3748, 0.746]], "relaxed_in": "r²SCAN+U (U = 2.7 eV on Mo)", "starting_structure": "a calculated one, made by putting other elements into a structure from the Materials Project or the Crystallography Open Database and relaxing it with the learned potential PET-OMat"}, "ground_state": {"method": "r²SCAN+U", "program": "dft", "energy_above_hull_meV_per_atom": 0, "magnetic_order": "ferromagnetic", "kind_of_order_is_decided_in_this_method": false}, "notes_on_the_results": {"notes": ["By Löwdin's projections, Ga's p orbital along the axis of Vzz holds 0.37 electrons, and the two across it 0.36 each on average. These counts move charge from anions to cations, so they compare only between sites with like neighbours, and to about 0.03 electron. In our tests an imbalance of under 0.2 electron followed the gradient poorly.", "The remaining notes are on the crystal's structure and ground state.", "The magnetic order is undecided, since the lowest states are too close to rank with confidence.", "The gap depends on the order: in r²SCAN+U and on the same k-points, another state, with opposed spins and no net moment, has a gap that is 0.12 eV wider."]}, "run_times": {"this_property": ["r²SCAN+U single point with electric field gradients (8 atoms, 8×8×8 k-mesh, spin-polarised): 34 s on 4 vCPUs (AMD EPYC).", "r²SCAN+U single point (8 atoms, 8×8×8 k-mesh, spin-polarised): 31 s on 4 vCPUs (AMD EPYC).", "Together these used 4.3 vCPU-minutes."]}}